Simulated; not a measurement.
{"material": "amorphous SiO₂/largely crystalline HfO₂ with an oxide layer of 75% Ba and 25% Sr", "family": "dipole layers between amorphous silica and largely crystalline hafnia", "design": {"dopant": "Sr", "codopant": "Ba", "share": 75}, "added_cations_1e14_per_cm2": {"Ba": 5.44, "Sr": 1.81}, "method": "Learned potentials made this structure. NEP89 quenched the two films, and PET-MAD relaxed them, and then, with every mass set to 25 u, melted the middle of the stack at 5000 K, held it at 3200 K for 4.5 ps, cooled it to 1400 K in 9 ps and then to 100 K, and relaxed it. r²SCAN at 500 eV (PAW, Γ point, dipole correction) then relaxed it for up to 12 steps, towards 0.12 eV/Å. Atoms tagged 0 stayed where the potentials put them, and those tagged 2 moved as one body. The undoped stacks' and crystalline oxides' values were calculated beforehand in the DFT code, with the same PAW files. A threshold shift is the vacuum step of a blank, which is the same stack with a layer of HfO₂, less this stack's.", "check_against_measurements": "This method missed its check: for six elements, differences between mean shifts were 0.32 V off, where 0.25 was allowed and predicting no change gives 0.44. That supports a large change's direction, and not its size. The other quantities are unchecked. No measured shift was compared for Ba. Measured with Sr alone, in other stacks: the most negative of five caps of unknown dose (Kirsch et al., Applied Physics Letters, 2008), whose shifts were 0.25 to 0.6 V in size (Sivasubramani et al., VLSI Symposium 2007).", "limits": "There is no silicon channel, gate metal or fixed charge, and the layer was put at the interface by hand. The potentials have no explicit long-range electrostatics. PET-MAD's energies favour large dipoles more than r²SCAN's do, so it probably exaggerates differences between layers. The slab's free faces can set its gap. The melt's height is fixed by an assumed volume for each oxide, which the added thickness mostly repeats.", "note": "This is one small glass. Its step scatters from glass to glass by 0.6 to 1.2 V, depending on the layer, so only the mean of many is a prediction. A state's shares are as the DFT code divides it among the atoms, and another division would give other shares.", "zero_of_the_shifts": "The blank only adds HfO₂ to HfO₂, which should shift nothing, yet its vacuum step lies 0.26 ± 0.05 V from that of the stack with no layer, for an unknown cause. So the zero of these shifts is unsure by about that much, and those from the blank were mostly more negative than the measured ones.", "threshold_shift_of_all_cells_V": {"mean": -1.369, "standard_error": 0.078, "cells": 128, "mean_from_the_stack_with_no_layer": -1.104}, "r2SCAN": {"vacuum_step_hafnia_less_silica_eV": 0.753, "slab_gap_eV": 3.062, "highest_filled_state_shares": {"O": 0.93, "Si": 0.01, "Hf": 0.04, "Ba": 0.01, "Sr": 0.01}, "lowest_empty_state_shares": {"O": 0.67, "Si": 0.31, "Hf": 0.0, "Ba": 0.02, "Sr": 0.0}, "threshold_shift_V": -2.607, "largest_force_left_eV_per_angstrom": 0.114, "dopants": {"Ba": {"effective_coordination_number": 5.28, "oxygen_bond_angstrom": 2.665, "share_of_its_oxygens_on_Si": 0.76, "share_of_its_oxygens_on_Hf": 0.24}, "Sr": {"effective_coordination_number": 4.86, "oxygen_bond_angstrom": 2.512, "share_of_its_oxygens_on_Si": 0.3, "share_of_its_oxygens_on_Hf": 0.7}}, "Si_O_Si_bridges": 43, "oxygens_on_one_Si": 10, "O_O_bonds": 0}, "structure_from_the_learned_potentials": {"cell_angstrom": [10.5, 10.5, 30.0], "elements": "O O O O O O O O O O Si O O Si O Si O Si Si Si O O Si O Si Si O O O O O O O O O Si Si Si Si O O O O Si Si Si Si O O O O O O Si O Si Si Si O Si Si O O O Si O O O O O O O Hf O O Hf O O O Hf Hf O Hf O Hf Hf Hf Hf O Hf O O Hf O O O Hf Hf Hf O O O O O O O O O O O O Hf Hf O Hf Hf O O O Hf O O Hf O O O O O Hf O O O O O O Hf O O Hf O O O O Hf Ba O O Ba Ba Sr O O O Ba Sr O Ba O O Ba", "tags": "0000001010011001100101110011100000010111111100110101001010111010101111111112112222111122112121221122222111122212112212111111212121221221221122221111111111111111", "positions_angstrom": [[5.554, 1.892, 6.429], [6.562, 4.452, 5.921], [10.26, 9.547, 7.867], [0.335, 1.472, 8.986], [4.855, 10.169, 7.794], [3.696, 0.195, 5.453], [9.712, 3.566, 15.48], [0.95, 10.071, 5.54], [2.183, 8.746, 12.064], [6.982, 8.707, 7.895], [5.445, 3.518, 6.724], [1.548, 6.252, 12.51], [4.339, 0.442, 11.982], [2.313, 3.588, 6.357], [0.058, 5.784, 8.132], [4.289, 6.337, 9.665], [2.446, 2.939, 14.774], [0.138, 5.9, 6.518], [1.889, 1.726, 8.589], [2.215, 7.288, 11.438], [4.656, 7.613, 8.699], [1.34, 7.228, 10.028], [0.055, 5.646, 12.058], [7.892, 3.928, 10.069], [2.177, 0.62, 5.913], [10.296, 10.442, 9.195], [8.863, 6.102, 15.323], [1.736, 0.808, 11.929], [8.052, 9.53, 11.59], [8.821, 9.131, 5.836], [3.919, 3.954, 6.266], [5.776, 3.847, 8.314], [0.394, 7.495, 6.168], [2.238, 0.575, 7.522], [6.264, 9.827, 5.653], [4.798, 0.199, 13.59], [7.304, 8.705, 6.281], [3.169, 1.432, 11.456], [1.261, 5.72, 9.374], [9.978, 4.71, 13.241], [8.66, 0.111, 9.399], [5.784, 5.688, 9.898], [3.745, 6.855, 11.111], [3.736, 3.018, 13.856], [7.601, 5.665, 6.364], [6.919, 4.729, 9.118], [7.429, 0.027, 10.545], [3.63, 9.914, 14.385], [7.612, 5.646, 7.986], [2.913, 5.526, 9.054], [9.173, 5.46, 5.917], [6.852, 1.537, 10.744], [2.057, 3.175, 7.905], [10.387, 9.056, 6.324], [0.401, 9.672, 10.454], [5.102, 0.3, 6.31], [6.138, 4.791, 13.414], [5.566, 8.991, 8.66], [8.704, 2.528, 12.287], [0.98, 9.858, 12.017], [7.493, 2.913, 11.388], [7.103, 7.134, 5.827], [6.189, 6.366, 13.541], [1.957, 2.213, 5.491], [8.956, 4.658, 14.599], [1.336, 4.87, 6.007], [6.107, 9.623, 10.015], [6.329, 3.86, 12.08], [3.311, 2.851, 12.246], [0.524, 4.887, 10.589], [2.939, 1.634, 9.84], [10.487, 9.86, 13.22], [4.802, 2.708, 18.927], [10.234, 1.693, 18.898], [8.398, 4.433, 20.43], [1.396, 7.154, 23.014], [10.085, 6.865, 18.814], [7.809, 3.7, 17.486], [8.396, 5.788, 24.49], [10.146, 4.489, 24.119], [4.898, 1.905, 23.017], [4.898, 5.786, 24.486], [10.182, 5.571, 20.396], [8.42, 9.632, 20.72], [1.418, 2.954, 19.492], [8.454, 8.27, 19.262], [6.644, 9.738, 24.116], [6.649, 4.492, 24.117], [7.358, 4.179, 14.407], [6.66, 0.269, 20.363], [6.645, 8.265, 22.724], [4.91, 6.717, 20.806], [1.395, 1.903, 23.019], [3.126, 4.085, 19.114], [1.395, 8.594, 24.54], [8.394, 0.536, 24.494], [4.894, 8.14, 18.783], [10.173, 0.252, 20.369], [10.144, 9.74, 24.117], [3.147, 3.015, 22.733], [10.146, 3.015, 22.731], [8.393, 8.595, 24.536], [4.9, 3.345, 24.544], [1.37, 6.907, 20.782], [6.77, 9.377, 18.757], [6.746, 1.69, 18.914], [4.814, 2.398, 17.026], [4.893, 0.536, 24.489], [10.146, 8.265, 22.727], [3.146, 8.266, 22.727], [8.433, 1.638, 20.874], [8.396, 7.153, 23.012], [3.038, 5.662, 20.416], [3.243, 9.439, 18.54], [4.895, 7.154, 23.013], [3.147, 4.489, 24.119], [1.348, 1.619, 20.966], [1.397, 5.784, 24.488], [2.936, 1.574, 18.92], [6.736, 5.679, 20.428], [3.131, 6.928, 18.92], [5.072, 7.584, 16.933], [1.424, 8.193, 18.738], [4.921, 9.584, 20.489], [8.397, 3.346, 24.544], [8.476, 6.956, 20.898], [10.143, 5.736, 22.532], [1.491, 7.731, 16.855], [8.396, 1.903, 23.019], [10.424, 4.198, 18.804], [1.395, 3.343, 24.547], [3.138, 0.487, 22.533], [4.866, 1.644, 20.804], [3.146, 5.738, 22.533], [10.142, 0.487, 22.534], [3.189, 0.138, 20.363], [4.896, 8.594, 24.54], [6.643, 0.488, 22.533], [8.533, 2.925, 19.084], [5.716, 4.389, 19.416], [1.393, 0.535, 24.491], [6.648, 5.737, 22.53], [6.649, 3.016, 22.73], [3.144, 9.741, 24.118], [2.884, 0.82, 16.405], [6.249, 10.168, 13.948], [4.768, 1.774, 14.184], [0.167, 2.048, 13.665], [6.944, 1.795, 15.908], [0.235, 5.574, 16.791], [1.438, 9.638, 20.428], [4.667, 4.358, 14.067], [1.353, 4.395, 20.89], [8.11, 8.35, 13.722], [6.615, 5.62, 16.7], [10.071, 9.409, 18.731], [3.571, 7.486, 14.934], [6.927, 6.84, 18.813], [9.5, 6.801, 11.85], [8.773, 7.708, 9.802]]}, "structure_after_r2SCAN": {"cell_angstrom": [10.5, 10.5, 30.0], "elements": "O O O O O O O O O O Si O O Si O Si O Si Si Si O O Si O Si Si O O O O O O O O O Si Si Si Si O O O O Si Si Si Si O O O O O O Si O Si Si Si O Si Si O O O Si O O O O O O O Hf O O Hf O O O Hf Hf O Hf O Hf Hf Hf Hf O Hf O O Hf O O O Hf Hf Hf O O O O O O O O O O O O Hf Hf O Hf Hf O O O Hf O O Hf O O O O O Hf O O O O O O Hf O O Hf O O O O Hf Ba O O Ba Ba Sr O O O Ba Sr O Ba O O Ba", "tags": "0000001010011001100101110011100000010111111100110101001010111010101111111112112222111122112121221122222111122212112212111111212121221221221122221111111111111111", "positions_angstrom": [[5.554, 1.892, 6.429], [6.562, 4.452, 5.921], [10.26, 9.547, 7.867], [0.335, 1.472, 8.986], [4.855, 10.169, 7.794], [3.696, 0.195, 5.453], [9.751, 3.446, 15.329], [0.95, 10.071, 5.54], [2.2, 8.731, 12.068], [6.982, 8.707, 7.895], [5.445, 3.518, 6.724], [1.625, 6.205, 12.488], [4.47, 0.517, 11.926], [2.313, 3.588, 6.357], [0.058, 5.784, 8.132], [4.302, 6.335, 9.663], [2.61, 3.087, 14.783], [0.138, 5.9, 6.518], [1.889, 1.726, 8.589], [2.258, 7.28, 11.441], [4.656, 7.613, 8.699], [1.381, 7.235, 10.026], [0.119, 5.664, 12.036], [7.94, 3.914, 10.002], [2.177, 0.62, 5.913], [10.296, 10.442, 9.195], [9.043, 6.055, 15.311], [1.852, 0.767, 11.876], [8.063, 9.492, 11.581], [8.821, 9.131, 5.836], [3.919, 3.954, 6.266], [5.776, 3.847, 8.314], [0.394, 7.495, 6.168], [2.238, 0.575, 7.522], [6.264, 9.827, 5.653], [4.981, 0.304, 13.524], [7.304, 8.705, 6.281], [3.255, 1.452, 11.419], [1.276, 5.738, 9.362], [10.017, 4.698, 13.168], [8.664, 0.087, 9.397], [5.796, 5.685, 9.896], [3.788, 6.865, 11.106], [3.854, 3.121, 13.796], [7.601, 5.665, 6.364], [6.919, 4.729, 9.118], [7.445, 0.009, 10.552], [3.871, 9.96, 14.332], [7.612, 5.646, 7.986], [2.929, 5.532, 9.041], [9.173, 5.46, 5.917], [6.896, 1.528, 10.713], [2.057, 3.175, 7.905], [10.387, 9.056, 6.324], [0.415, 9.68, 10.451], [5.102, 0.3, 6.31], [6.272, 4.835, 13.302], [5.566, 8.991, 8.66], [8.848, 2.485, 12.153], [1.026, 9.863, 12.001], [7.598, 2.884, 11.324], [7.103, 7.134, 5.827], [6.432, 6.399, 13.267], [1.957, 2.213, 5.491], [9.049, 4.642, 14.544], [1.336, 4.87, 6.007], [6.119, 9.615, 10.011], [6.449, 3.816, 12.036], [3.332, 2.877, 12.218], [0.54, 4.899, 10.564], [2.975, 1.659, 9.808], [10.554, 9.935, 13.223], [5.338, 2.634, 18.86], [10.793, 1.586, 18.791], [8.918, 4.343, 20.343], [1.952, 7.052, 22.92], [10.588, 6.76, 18.741], [8.266, 3.675, 17.497], [8.952, 5.686, 24.396], [10.702, 4.386, 24.025], [5.454, 1.802, 22.923], [5.454, 5.683, 24.392], [10.711, 5.467, 20.315], [8.96, 9.54, 20.628], [1.959, 2.876, 19.416], [8.98, 8.182, 19.176], [7.2, 9.635, 24.022], [7.205, 4.39, 24.023], [7.43, 4.227, 14.368], [7.2, 0.189, 20.27], [7.201, 8.163, 22.63], [5.454, 6.665, 20.735], [1.951, 1.801, 22.924], [3.643, 3.996, 19.009], [1.951, 8.492, 24.445], [8.95, 0.433, 24.399], [5.426, 8.098, 18.702], [10.716, 0.15, 20.271], [10.7, 9.637, 24.023], [3.703, 2.912, 22.638], [10.702, 2.913, 22.637], [8.949, 8.492, 24.442], [5.456, 3.243, 24.449], [1.931, 6.803, 20.645], [7.315, 9.312, 18.662], [7.253, 1.614, 18.817], [5.308, 2.484, 16.928], [5.449, 0.433, 24.395], [10.702, 8.162, 22.633], [3.702, 8.164, 22.633], [8.979, 1.544, 20.759], [8.952, 7.051, 22.918], [3.616, 5.566, 20.312], [3.731, 9.352, 18.439], [5.451, 7.051, 22.918], [3.703, 4.386, 24.025], [1.908, 1.508, 20.861], [1.953, 5.682, 24.393], [3.502, 1.497, 18.839], [7.27, 5.606, 20.354], [3.715, 6.826, 18.81], [5.587, 7.603, 16.818], [1.954, 8.063, 18.689], [5.45, 9.51, 20.369], [8.953, 3.244, 24.449], [9.013, 6.863, 20.805], [10.699, 5.634, 22.437], [1.923, 7.543, 16.793], [8.952, 1.8, 22.925], [10.94, 4.094, 18.719], [1.951, 3.24, 24.452], [3.694, 0.385, 22.438], [5.412, 1.555, 20.72], [3.702, 5.636, 22.438], [10.698, 0.384, 22.44], [3.708, 0.052, 20.276], [5.452, 8.491, 24.446], [7.199, 0.385, 22.438], [9.076, 2.833, 19.011], [6.146, 4.359, 19.388], [1.949, 0.432, 24.397], [7.204, 5.635, 22.435], [7.205, 2.914, 22.636], [3.7, 9.638, 24.023], [3.267, 0.938, 16.339], [6.468, 10.359, 13.855], [4.88, 1.877, 14.117], [0.381, 2.137, 13.54], [7.37, 1.794, 15.774], [0.497, 5.475, 16.702], [1.968, 9.522, 20.344], [4.767, 4.484, 13.914], [1.896, 4.302, 20.801], [8.223, 8.363, 13.787], [6.832, 5.432, 16.783], [10.61, 9.304, 18.641], [3.852, 7.518, 15.014], [7.422, 6.768, 18.734], [9.619, 6.874, 11.884], [8.724, 7.695, 9.868]]}, "run_times": ["melt and quench of 2 cells with the learned potential PET-MAD, 64 runs (160 atoms): 3,698 to 8,943 s each on 4 vCPUs (AMD EPYC, Intel Xeon).", "r²SCAN relaxation, 128 runs (160 atoms): 133 to 767 s each on 16 vCPUs (AMD EPYC, Intel Xeon).", "HSE06 single point, 4 runs (160 atoms): 456 to 1,087 s each on 16 vCPUs (AMD EPYC, Intel Xeon)."]}